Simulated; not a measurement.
{"formula": "MgAu7", "space_group": "I4/mmm", "property": "Mössbauer parameters", "of": {"nucleus": "197Au"}, "method": {"name": "r²SCAN", "program": "our DFT code", "known_error": "Those of linear gold(I) were 11 to 38% too small, and those of square-planar gold(III) up to 1.9 mm/s off, most of all where the measured one is near zero."}, "notes": ["Spin–orbit coupling is left out, which can move the gradients at and beside Au. In our tests it moved some heavy elements' by next to nothing, and Bi's in Bi₂Se₃ by over half."], "structure": {"cell": {"a": 4.081, "c": 16.702}, "sites": [["Mg", "2a", 0, 0, 0], ["Au", "2b", 0, 0, 0.5], ["Au", "4e", 0, 0, 0.2528], ["Au", "8g", 0, 0.5, 0.1222]], "relaxed_in": "r²SCAN", "starting_structure": "a guess, made by putting other elements into another crystal's structure, and relaxing or resizing it with learned potentials"}, "values": {"sites": {"Au1": {"isomer_shift_mm_per_s": null, "quadrupole_splitting_mm_per_s": -1.34, "Vzz_1e21_V_per_m2": -12.6, "asymmetry": 0, "Vzz_axis": "along c"}, "Au2": {"isomer_shift_mm_per_s": null, "quadrupole_splitting_mm_per_s": 0.14, "Vzz_1e21_V_per_m2": 1.33, "asymmetry": 0, "Vzz_axis": "along c"}, "Au3": {"isomer_shift_mm_per_s": null, "quadrupole_splitting_mm_per_s": -0.66, "Vzz_1e21_V_per_m2": -6.03, "asymmetry": 0.41, "Vzz_axis": "at right angles to c"}}}, "ground_state": {"method": "r²SCAN", "program": "our DFT code", "energy_above_hull_meV_per_atom": 0, "magnetic_order": "none"}, "notes_on_the_results": {"notes": ["The parameters are for atoms at rest. Velocities are for the γ ray of 77.3 keV. The splitting has the sign of eQVzz, for the ground level's tabulated quadrupole moment Q of +547 mb (Stone, IAEA, INDC(NDS)-0833, 2021). A site's number counts its element's sites in the structure's order.", "At Au1 the isomer shift comes out as +0.91 mm/s.", "At Au2 the isomer shift comes out as −0.58 mm/s.", "At Au3 the isomer shift comes out as +0.22 mm/s.", "By Löwdin's projections in our DFT code, Au1's d orbitals hold 9.79 electrons, and dxy + dx²−y² − (dxz + dyz)/2 − dz² is +0.02, with z along the axis of Vzz; Au2's d orbitals hold 9.79 electrons, and dxy + dx²−y² − (dxz + dyz)/2 − dz² is −0.01, with z along the axis of Vzz; Au3's d orbitals hold 9.78 electrons, and dxy + dx²−y² − (dxz + dyz)/2 − dz² is +0.01, with z along the axis of Vzz. These counts move charge from anions to cations, so they compare only between sites with like neighbours, and to about 0.03 electron. A positive imbalance makes Vzz more positive, but uneven p orbitals, which aren't counted, often outweigh it.", "The isomer shift is against a source in Pt, from the density at the nucleus by a straight line that is fitted to the measured shifts of 12 sites. It misses those by nearly a fifth of their range, so the shift isn't given as a value.", "The remaining notes are on the crystal's structure and ground state.", "An estimate puts this formula's other structure higher. It rests on a stored DFT result in VASP's r²SCAN+D3, shifted by a fit to the scale of our DFT code's r²SCAN. Only the shift depends on a structure that a learned potential relaxed."]}, "run_times": {"this_property": ["Our DFT code, r²SCAN single point with electric field gradients (8 atoms, 3,087 k-points): 46 s on 4 vCPUs (Intel Xeon).", "Our DFT code, r²SCAN single point with electric field gradients on a coarser k-mesh as a check (8 atoms, 1,600 k-points): 90 s on 4 vCPUs (Intel Xeon).", "Our DFT code, r²SCAN single point (8 atoms, 576 k-points): 18 s on 4 vCPUs (AMD EPYC).", "Together these used 10 vCPU-minutes."]}}